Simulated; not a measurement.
{"formula": "KCu2RuBr8", "space_group": "P-1", "property": "relaxed structure and formation energy", "method": {"name": "r²SCAN+rVV10", "program": "dft"}, "notes": ["DFT took every step of the relaxation. No distortion of lower symmetry was looked for, except any that an order of spins or orbitals brings, so the crystal may be unstable against one.", "The hull is built from a list of measured and predicted phases of these elements, in the same method. Most of those were relaxed by a learned potential and then loosely by DFT, which in a few left the potential's cell as it was.", "In our tests the cohesive energies of 22 transition metals missed by 0.4 eV per atom on average, and a compound carries its elements' errors in proportion.", "A label such as Br1 counts that element's sites, in the structure's order.", "The formation energy is relative to bcc K, fcc Cu, hcp Ru and solid Br₂.", "Our list of phases has no other structure of this formula, so none was compared.", "r²SCAN binds monovalent Cu in halides too weakly against divalent Cu and the metal, by 0.3 to 0.5 eV for each Cu atom in our tests against measurement. So it makes the real CuCl, CuBr and CuI unstable, and halides with less Cu too stable.", "Its gap is called direct or indirect in the zone of the magnetic cell, which is twice as large as the crystal's primitive cell and folds its bands.", "Without a U, the gap in r²SCAN+rVV10 of a compound with moments on an open d shell can be several times too narrow.", "The calculation leaves out spin–orbit coupling, which is strong on Ru, and can change or remove the moments, and with them the order and any gap.", "r²SCAN+rVV10 can choose the wrong magnetic order, or give one to a crystal that really has none."], "caution": "Some of these results are doubtful; see the notes after them.", "values": {"formation_energy_eV_per_atom": -0.636, "energy_above_hull_meV_per_atom": 44, "cohesive_energy_eV_per_atom": 2.95, "band_gap_eV": 0.12, "gap_is_direct": true, "least_direct_gap_eV": 0.12, "density_g_per_cm3": 4.46, "volume_Å3_per_atom": 28.14, "magnetic_order": "antiferromagnetic", "kind_of_order_is_decided_in_this_method": false, "net_moment_μB_per_formula_unit": 0.0, "dimensions_of_bonding": 3, "is_polar": false, "nearest_neighbours_Å": {"Cu–Br": 2.37, "Ru–Br": 2.44, "K–Br": 3.23}, "neighbours": {"K": "8 Br (6 at 3.23 to 3.38 and 2 at 3.80 Å) [2 more Br at 4.28 Å]", "Cu": "4 Br at 2.37 to 2.52 Å [CuBr₄, with angles of 96 to 142°]", "Ru": "6 Br (2 at 2.44, 2 at 2.50 and 2 at 2.53 Å) [RuBr₆ octahedron]", "Br1": "1 Cu at 2.52 Å, 1 Ru at 2.53 Å (Cu–Br–Ru 117°) and 1 K at 3.38 Å", "Br2": "1 Ru at 2.44 Å and 1 K at 3.23 Å", "Br3": "1 Cu at 2.37 Å and 1 Ru at 2.50 Å (Cu–Br–Ru 108°)", "Br4": "2 Cu at 2.38 and 2.43 Å (84° apart) and 2 K at 3.34 and 3.80 Å"}, "shortest_distances_of_other_pairs_Å": {"Cu–Cu": 3.23, "Cu–Ru": 3.93}, "lowest_mixture_of_other_formulas": [{"formula": "K2RuBr6", "space_group": "I4/mmm", "share_of_atoms": 0.375, "formation_energy_eV_per_atom": -1.124, "structure_is_by_analogy": true}, {"formula": "CuBr2", "space_group": "C2/m", "share_of_atoms": 0.312, "formation_energy_eV_per_atom": -0.422, "structure_is_from": "the Materials Project"}, {"formula": "RuBr3", "space_group": "Pmmn", "share_of_atoms": 0.167, "formation_energy_eV_per_atom": -0.405, "structure_is_from": "the Materials Project"}, {"formula": "Cu3Br4", "space_group": "P-43m", "share_of_atoms": 0.146, "formation_energy_eV_per_atom": -0.405, "structure_is_from": "OQMD"}], "energy_above_that_mixture_meV_per_atom": 44, "lower_form_from_a_second_start": {"space_group": "P-1", "cell": {"a": 6.287, "b": 6.695, "c": 8.716, "alpha": 69.74, "beta": 80.6, "gamma": 83.04}, "sites": [["K", "1a", 0, 0, 0], ["Cu", "2i", 0.5629, 0.5055, 0.7901], ["Ru", "1g", 0, 0.5, 0.5], ["Br", "2i", 0.1367, 0.4947, 0.7585], ["Br", "2i", 0.2659, 0.7638, 0.3268], ["Br", "2i", 0.2848, 0.2236, 0.4645], ["Br", "2i", 0.4857, 0.7661, 0.9331]]}}, "structure": {"cell": {"a": 6.295, "b": 6.767, "c": 8.524, "alpha": 70.73, "beta": 80.85, "gamma": 83.69}, "sites": [["K", "1a", 0, 0, 0], ["Cu", "2i", 0.4703, 0.5224, 0.81], ["Ru", "1g", 0, 0.5, 0.5], ["Br", "2i", 0.0806, 0.5074, 0.7796], ["Br", "2i", 0.1578, 0.839, 0.3664], ["Br", "2i", 0.3565, 0.3063, 0.4618], ["Br", "2i", 0.4949, 0.7774, 0.9503]], "relaxed_in": "r²SCAN+rVV10", "before_relaxation": {"source": "a calculated one from the Alexandria database", "space_group": "P-1", "cell": {"a": 6.476, "b": 7.192, "c": 8.684, "alpha": 71.41, "beta": 82.57, "gamma": 86.45}, "sites": [["K", "1a", 0, 0, 0], ["Cu", "2i", 0.4666, 0.5266, 0.8141], ["Ru", "1g", 0, 0.5, 0.5], ["Br", "2i", 0.0975, 0.4916, 0.7762], ["Br", "2i", 0.1605, 0.8247, 0.3748], ["Br", "2i", 0.3395, 0.3269, 0.4468], ["Br", "2i", 0.4824, 0.7675, 0.9604]]}}, "notes_on_the_results": {"notes": ["A second start reached a lower form with another magnetic state, so the kind of order isn't decided.", "Through its 4 Br, Cu shares an edge with 1 Cu, and corners with 2 Ru. Through its 6 Br, Ru shares corners with 4 Cu. That count leaves out K.", "Started from a learned potential's guess instead, DFT relaxes the crystal into another form, with space group P-1 and 28.23 Å³ per atom, which is 5 meV per atom lower, and which the energy above the hull doesn't count. That form is ferrimagnetic, with moments of up to 0.82 μB within atomic spheres.", "Neighbours in that form: K has 8 Br (6 at 3.32 to 3.38 and 2 at 3.96 Å) [4 more Br at 4.50 to 4.51 Å]. Cu has 5 Br at 2.43 to 2.75 Å [CuBr₅ square pyramid]. Ru has 6 Br (2 at 2.48, 2 at 2.50 and 2 at 2.53 Å) [RuBr₆ octahedron, angles 86 to 94°]. Br1 has 1 Ru at 2.53 Å, 1 Cu at 2.75 Å (Ru–Br–Cu 125°) and 1 K at 3.38 Å. Br2 has 1 Cu at 2.43 Å, 1 Ru at 2.50 Å (Cu–Br–Ru 88°) and 1 K at 3.35 Å. Br3 has 1 Cu at 2.46 Å and 1 Ru at 2.48 Å (Cu–Br–Ru 88°). Br4 has 2 Cu at 2.44 and 2.47 Å (94° apart) and 2 K at 3.32 and 3.96 Å. The shortest Cu–Ru distance is 3.42 Å and Cu–Cu 3.59 Å.", "The other values and the later notes are of the crystal, and not of that form."], "on_the_method": {"known_error": "On compounds with a large volume per atom in our tests, it missed measured formation enthalpies by 0.06 eV per atom and volumes by 1.7% on average. Its competing phases and elements may have used any of our builds. Put on one zero, their energies agreed within 0.13 meV per atom in nine of ten, but about one magnetic run in fifty ended in another state."}}, "run_times": {"relaxation_and_ground_state": ["The learned potential PET-MAD, first guess at the structure, which DFT may not use (12 atoms): 23 s on 4 vCPUs (AMD EPYC).", "r²SCAN+rVV10 single point, 65 runs: from 4 s (12 atoms, 60 k-points, light settings) to 1.8 min (24 atoms, 144 k-points, spin-polarised) on 16 vCPUs, summing to 25 min.", "r²SCAN+rVV10 relaxation, 6 runs (12 atoms, spin-polarised): from 20 s (48 k-points, 2 steps) to 75 s (120 k-points, 6 steps) on 16 vCPUs, summing to 3.9 min.", "r²SCAN+rVV10 single point with band energies, 2 runs (24 atoms, 144 k-points, spin-polarised): 97 s (bands at 100 k-points) and 3.5 min (bands at 15 k-points) on 16 vCPUs.", "Together these used 9.0 vCPU-hours."]}}